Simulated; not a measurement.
{"formula": "Y3TaO7", "space_group": "C222_1", "property": "barrier to an ion's migration", "of": {"ion": "Y", "charge": 3, "mechanism": "vacancy", "path": "the easiest that leads in all three directions"}, "method": {"name": "r²SCAN in a supercell, on paths from nudged elastic bands in the learned potential PET-MAD", "program": "The DFT code, with UPET 0.3.1 and ASE 3.30 for the paths"}, "notes": ["The barrier is the least energy, above the lowest form of one isolated vacancy, at which the hops that were found join into one network in three directions. The energy to make the vacancy, its binding to other defects, and zero-point motion are left out.", "The supercell has 88 atoms and repeats every 10.6 Å, with the crystal's lattice held. The vacancy is made by removing Y³⁺, against a uniform background charge, so no polaron goes with it. A real vacancy may take a lower charge than that.", "The potential's own values come from structures that the learned potential PET-MAD relaxed and DFT didn't. The potential was trained on r²SCAN, and has no notion of charge.", "The limiting hop is that of DFT's path, and needn't be the one that sets the potential's own barrier.", "Within one search, any second potential only recalculates the energies, with no atom moved, and its figures aren't given here.", "An element's sites are numbered in the order in which the structure lists them.", "Fixed settings of the search for hops, unless a run says otherwise: BFGS relaxes the defect's forms to 0.015 eV/Å or for 150 steps, whichever comes first. A band starts with 5 to 9 images between its ends, and has springs of 1 eV/Å² and the improved tangent. FIRE moves it to 0.3 eV/Å or for 25 steps, and then, with its top image climbing and looser limits for the others, to 0.04 eV/Å or for 80 steps. A band that passes a resting place is split there. A top image that hasn't settled is then moved on its own, by BFGS. A hop is given up if its ends relax to other places, if over 0.12 eV/Å is left on its top image, or if an atom jumps over 2.2 Å between images. In a larger cell BFGS relaxes each form and saddle to 0.01 eV/Å or for 110 steps, with a saddle kept from moving along its band. Any band still running 120 minutes into the search is stopped, and so is any relaxation at 180 minutes.", "Fixed settings of DFT's correction of a hop: it takes up to 10 quasi-Newton steps, which start from the potential's force constants and move no atom over 0.2 Å. They end once the next is predicted to change the energy by under 0.02 eV, or 0.06 after the last that is allowed, and that change is added. A saddle whose first forces reach 0.15 eV/Å (rms) is also tested by a step off it, if any step is left.", "The values leave out spin–orbit coupling.", "The remaining notes are on the crystal's structure and ground state.", "In a wide-gap oxide of Ti, V, Nb, Ta, Mo or W, the gap in r²SCAN is typically 0 to 15% below the measured edge of absorption, by our tests."], "caution": "Some of these results are doubtful; see the notes after them.", "structure": {"cell": {"a": 7.505, "b": 10.491, "c": 7.432}, "sites": [["Y", "4a", -0.0324, 0, 0], ["Y", "8c", 0.2328, 0.2675, 0.2579], ["Ta", "4a", 0.4982, 0, 0], ["O", "4b", 0, 0.1396, 0.25], ["O", "4b", 0, 0.433, 0.25], ["O", "4b", 0, 0.8712, 0.25], ["O", "8c", 0.1804, 0.3717, 0.5425], ["O", "8c", 0.2046, 0.3772, 0.9755]], "relaxed_in": "r²SCAN", "starting_structure": "a measured one from the Crystallography Open Database"}, "values": {"barrier_in_all_three_directions_eV": 2.49, "hops_calculated_in_DFT": [{"between": "Y1 and Y2", "length_Å": 3.77, "saddle_above_the_lowest_form_eV": 2.15}, {"between": "Y1 and Y2", "length_Å": 3.57, "direction": "along ⟨111⟩", "saddle_above_the_lowest_form_eV": 2.43}, {"between": "Y2 and Y2", "length_Å": 3.74, "saddle_above_the_lowest_form_eV": 2.49}], "energy_above_the_lowest_form_eV": {"Y1": 0.0, "Y2": 0.45}, "neighbours_of_the_moving_ion": {"at_the_limiting_saddle": "3 O at 2.06 to 2.17 Å", "nearest_other_atom_there": "O at 2.51 Å", "nearest_O_there_had_they_not_moved": "1.41 to 2.33 Å", "nearest_O_when_it_is_on_its_lattice_site": "7 at 2.20 to 2.46 Å"}, "by_the_learned_potential_alone": {"barrier_in_all_three_directions_without_size_correction_eV": null, "energies_along_the_limiting_hop_without_size_correction_eV": [0.36, 0.45, 1.0, 2.3, 1.69, 1.12, 0.52, 0.5, 0.42, 0.43, 0.38], "limiting_hop_bows_by_Å": 0.5}}, "ground_state": {"method": "r²SCAN", "program": "dft", "energy_above_hull_meV_per_atom": 0, "magnetic_order": "none"}, "notes_on_the_results": {"notes": ["As the potential relaxes it in this supercell, without DFT, the vacancy is lowest at Y1. It is 0.31 eV higher at Y2.", "The barrier isn't corrected for the strain between the defect and its periodic copies, which is often worth 0.1 eV. The potential's correction, from a cell of 176 atoms (12.9 Å), wasn't applied, since its energies, on structures that it relaxed and DFT didn't, shift there against each other by up to 0.95 eV, which is more than strain would explain, so the cell's size may matter more than usual. By a sum over point charges, the charge's interaction with its copies makes the barrier too high by about 1.4 eV divided by the static permittivity, which wasn't calculated.", "On the potential's vacancy and saddle, r²SCAN found forces of 0.13 eV/Å (rms). Relaxing them in r²SCAN moved atoms by up to 0.08 Å. That took 1 step for the vacancy and 1 step for the saddle.", "The easiest path, which crosses the crystal along c, takes 2.43 eV, by a calculation that rests partly on structures which only the potential relaxed.", "The potential's own barrier has no value, since the vacancy's forms shift against each other by 0.26 eV between supercells of 88 and 176 atoms. Taken as they stand, its energies give 2.41 eV in this supercell.", "The search follows a limited number of forms and hops, and can miss a lower path. Of 10 candidate hops, 8 were followed to a saddle."]}, "run_times": {"this_property": ["The learned potential PET-MAD, relaxations and nudged elastic bands for a vacancy's hops (87 atoms, at least 8 paths, minima and saddles relaxed again with 175 atoms): 27 min on 16 vCPUs (AMD EPYC).", "The learned potential PET-MAD, finite-difference Hessian to precondition DFT's steps, 5 runs (87 atoms): 78 s to 2.4 min each on 4 vCPUs (AMD EPYC), summing to 9.6 min.", "r²SCAN single point, 12 runs (87 atoms, 1 k-point, charged cell): 16 to 25 s each on 4 vCPUs (AMD EPYC), summing to 3.7 min.", "Together these used 8.0 vCPU-hours."]}}